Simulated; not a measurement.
{"formula": "HgS", "space_group": "I-43m", "property": "band gap under pressure", "method": {"name": "r²SCAN+rVV10, from cells of slightly less and more volume with the shape and atoms relaxed, at 0 K", "program": "dft", "known_error": "In our tests of r²SCAN on nine mostly stiff crystals without moments, the gap's dE/d ln V was on average 1.0 eV from the measured one and its dE/dP 7 meV per GPa, though a soft crystal's error per GPa can be many times that."}, "notes": ["The slopes leave out spin–orbit coupling, which can change them."], "caution": "The crystal's structure or ground state is in some doubt; see the notes after the results.", "structure": {"cell": {"a": 8.041}, "sites": [["Hg", "8c", 0.17, 0.17, 0.17], ["S", "8c", 0.3423, 0.3423, 0.3423]], "relaxed_in": "r²SCAN+rVV10", "starting_structure": "a calculated one from the Alexandria database"}, "values": {"gap_slope_with_pressure_meV_per_GPa": 59.3, "gap_slope_with_log_volume_eV": -2.78, "least_direct_gap_slope_with_log_volume_eV": -2.81, "hydrostatic_bulk_modulus_GPa": 46.9}, "measured": ["Measured on HgS (cinnabar, P3121): bulk modulus 19.4 GPa (powder, compressibility data).", "Measured on HgS (cinnabar): bulk modulus 19.4 GPa (isothermal, powder XRD).", "Measured on HgS (cinnabar, P3121): bulk modulus 19.4 GPa (diamond-anvil powder XRD)."], "ground_state": {"method": "r²SCAN+rVV10", "program": "dft", "energy_above_hull_meV_per_atom": 194, "band_gap_eV": 0.41, "band_gap_with_spin_orbit_eV": 0.38, "magnetic_order": "none"}, "notes_on_the_results": {"notes": ["With 2% less and more volume (steps of 0.02 in ln V), and the shape and atoms relaxed, the pressure changes by +0.98 and −0.89 GPa, which is a bulk modulus of 46.9 GPa.", "The r²SCAN+rVV10 gap changes by +56 meV when squeezed and by −55 meV when stretched, so dE/d ln V is −2.78 eV and dE/dP is 59.3 meV per GPa.", "The least direct gap changes by +55 meV when squeezed and by −57 meV when stretched, so its dE/d ln V is −2.81 eV and its dE/dP is 59.9 meV per GPa.", "The remaining notes are on the crystal's structure and ground state.", "The crystal lies 194 meV per atom above another structure of this formula, a measured one (COD 9012082) in space group P3_221.", "In r²SCAN+rVV10, a gap as narrow as this crystal's is often half the real one, or less."]}, "run_times": {"this_property": ["r²SCAN+rVV10 relaxation in a fixed cell, 3 runs (8 atoms, 6×6×6 k-mesh): from 5 s to 16 s (both of those: 4 steps) on 16 vCPUs, summing to 27 s.", "r²SCAN+rVV10 single point with band energies, 3 runs (8 atoms, 5×5×5 k-mesh): from 8 s (bands at 8 k-points) to 13 s (bands at 22 k-points) on 4 vCPUs (Intel Xeon), summing to 34 s.", "Together these used 9.5 vCPU-minutes."]}}